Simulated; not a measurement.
{"material": "amorphous Ge₁₉Sb₁₉Te₆₂", "family": "selector and phase-change alloys", "design": {"base": "Te", "second": "Ge", "second_percent": 19, "third": "Sb", "third_percent": 19, "fourth": null, "fourth_percent": 0}, "nominal_atomic_percent": {"Ge": 19.0, "Sb": 19.0, "Te": 62.0}, "method": "A learned potential (a NEP) cooled 6 melts of about 100 atoms (starting temperature 1200 K) at 0.7 to 6.3 K/ps, under 0.3 GPa, and another, PET-MAD, annealed them. r²SCAN+rVV10 then relaxed each glass's atoms and volume at 0 K. The melts were cooled under a load, which was chosen to bring six trial glasses near their measured densities. So fast a quench leaves more disorder than a real glass has, and the composition may really crystallise or unmix. VASP then calculated the cells in r²SCAN+rVV10 at one k-point, without spin. A cell counts as relaxed if no force is over 0.15 eV/Å. A learned potential proposes how the ions follow a strain or a field, and directions in which it slides are pinned. That can leave one cell's modulus a fifth too high. The moduli are Voigt's averages, an upper bound. Neighbours are counted within 0.4 Å of the sum of their covalent radii but not across four-membered rings, and their means are over the atoms. The mean bond length averages each kind of bond's median. The formation energy is from the elements' crystals and molecules, whose runs had their own cutoff and k-meshes, with no correction. The electrons' responses are plain r²SCAN's. The spectrum is of independent electrons on a finer mesh, with the empty bands raised by HSE06's shift. Tauc's line is fitted where α is 100,000 to 400,000 per cm. The index is at 1550 nm, from that spectrum alone. The index leaves out the defects' absorption, below the Tauc gap or under 0.25 eV in r²SCAN. A nearly gapless cell's index can be a fifth from the others'.", "check_against_measurements": {"summary": "Against measurements on chalcogenide films and glasses, this method's mean error, and its root-mean-square error in a change, were: density 3% low and 4% (32 cases, and 1 with no value); Young's modulus 14% low and 20% (32 cases); index 7% high and 11% (18 cases); dielectric constant κ 4% high and 24% (8 cases, and 2 with no value); Tauc gap 22% low and 29% (27 cases). Over amorphous materials of all sorts, they were 1% high and 2% for 50 bond lengths, and 1% high and 13% for 53 coordination numbers. Between like materials the Tauc gap did no better than predicting no change. There were too few cases to judge dielectric constant κ. No formation energy or thermal conductivity was compared.", "properties": {"density": {"bar": "met", "least_change_taken_as_resolved": "10%"}, "Young's modulus": {"bar": "missed, with an error in a change of 20%, against a bar of 13% and 44% for predicting no change", "least_change_taken_as_resolved": "22%"}, "refractive index": {"bar": "missed, with an error in a change of 11%, against a bar of 3.5% and 22% for predicting no change", "least_change_taken_as_resolved": "13%"}, "mean bond length": {"bar": "missed, with an error in a change of 2.7% among films, against a bar of 2% and 22% for predicting no change", "least_change_taken_as_resolved": "4%"}, "mean coordination number": {"bar": "missed, with an error in a change of 13% (15% among films), against a bar of 10% and 69% for predicting no change", "least_change_taken_as_resolved": "17%"}}, "failed": {"Tauc gap, between like materials": "an error in a change of 29%, against a bar of 9% and 24% for predicting no change"}}, "remarks": ["Tauc's line is fitted to the cells' mean r²SCAN spectrum of independent electrons, raised by that much, where α is 100,000 to 400,000 cm⁻¹."], "caution": "Some of these results are doubtful; see the notes after them.", "density_g_per_cm3": {"mean": 5.656, "standard_error": 0.024, "cells": 5}, "youngs_modulus_gpa": {"mean": 21.742, "standard_error": 0.718, "cells": 4}, "refractive_index": {"mean": 4.854, "standard_error": 0.17, "cells": 3}, "tauc_gap_ev": {"mean": 0.62, "standard_error": 0.099, "cells": 3}, "mean_coordination": {"mean": 2.767, "standard_error": 0.014, "cells": 5}, "mean_bond_length_angstrom": {"mean": 2.794, "standard_error": 0.009, "cells": 5}, "formation_energy_ev_per_atom": {"mean": 0.029, "standard_error": 0.003, "cells": 5}, "reuss_lower_bound_on_youngs_modulus_gpa": 19.111, "neighbours": {"Ge": {"Ge": {"number": 0.295, "median_distance_angstrom": 2.579}, "Sb": {"number": 0.095, "median_distance_angstrom": 2.753}, "Te": {"number": 3.221, "median_distance_angstrom": 2.675}}, "Sb": {"Ge": {"number": 0.096, "median_distance_angstrom": 2.753}, "Te": {"number": 3.34, "median_distance_angstrom": 2.913}}, "Te": {"Ge": {"number": 0.99, "median_distance_angstrom": 2.675}, "Sb": {"number": 1.016, "median_distance_angstrom": 2.913}, "Te": {"number": 0.298, "median_distance_angstrom": 2.838}}}, "spectrum": {"note": "Near and below the gap it includes the defect states that so fast a quench leaves.", "photon_energy_ev": [0.1, 0.6, 1.1, 1.6, 2.1, 2.6, 3.1, 3.6], "epsilon_2": [0.0, 7.606, 9.318, 16.597, 20.63, 20.541, 17.802, 14.401]}, "notes_on_the_results": {"remarks": ["4 of the 6 melts showed Bragg peaks at first, and ended amorphous only when cooled again, faster.", "1 of the 6 melts ended with crystallites or stacked layers, and is left out.", "Cell 1 gave no response to a field. Its Born charges missed their sum rule by over 0.1 e an atom, as a stalled run's can, and it is left out.", "Cell 1 gave no elastic constants. They came out unstable, which this method's noise can cause.", "Cell 2 gave no response to a field. Its gap in r²SCAN is under 0.25 eV, which is too narrow for a finite field.", "Cell 3 gave no response to a field. Its gap in r²SCAN is under 0.25 eV, which is too narrow for a finite field.", "HSE06's highest filled and lowest empty levels at Γ, which may be a defect's, lie 0.80, 0.24, 0.38 eV apart in the cells. It puts the six levels on each side of the gap 0.27 eV further apart, on average, than r²SCAN does.", "The cells' own indices are 4.529, 4.972, 5.073, and those cells' mean density is 5.659 g/cm³.", "These cells' mean spectrum absorbs at the index's wavelength (α is about 50,000 cm⁻¹), so that figure is the real part."]}, "run_times": ["melt and quench on a learned NEP in LAMMPS, and an anneal on PET-MAD-S 1.6, 6 runs (98 to 102 atoms): 1,112 to 1,625 s each on 4 vCPUs (AMD EPYC).", "r²SCAN+rVV10 relaxation in VASP, 5 runs (98 to 102 atoms): 821 to 1,965 s each on 16 vCPUs (AMD EPYC, Intel Xeon).", "r²SCAN response to a field in VASP (98 atoms): 2,132 s on 16 vCPUs (Intel Xeon).", "r²SCAN+rVV10 elastic constants in VASP, with no result: 1,408 s on 16 vCPUs (AMD EPYC).", "HSE06 levels in VASP, 3 runs (98 to 102 atoms): 178 to 325 s each on 16 vCPUs (AMD EPYC, Intel Xeon).", "r²SCAN optical spectrum in VASP, 3 runs (98 to 102 atoms): 722 to 875 s each on 16 vCPUs (AMD EPYC).", "r²SCAN response to a field in VASP, with no result, 2 runs: 112 to 131 s each on 16 vCPUs (AMD EPYC).", "r²SCAN+rVV10 elastic constants in VASP, 4 runs (98 to 102 atoms): 1,004 to 1,700 s each on 16 vCPUs (AMD EPYC, Intel Xeon)."]}